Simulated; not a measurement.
{"formula": "Mn3P2", "space_group": "Pnma", "property": "electric field gradients and quadrupole couplings", "method": {"name": "r²SCAN", "program": "dft", "known_error": "In our tests on 74 crystals, none a known magnet or with a U, 83 quadrupole couplings lay typically 10% from the measured ones, but small ones can be far off, and in four salts with nearly degenerate d orbitals Fe's Mössbauer splittings were mostly 1.6 to 3 times too large."}, "notes": ["The gradients are for atoms at rest. Vzz is the tensor's principal value of largest size. A coupling is the size of eQVzz/h, for the isotope's tabulated quadrupole moment Q (Stone, IAEA, INDC(NDS)-0833, 2021). A site's number counts its element's sites in the structure's order.", "The gradients are those of the magnetic state, whose order, uneven filling of the orbitals or slight distortion can give a site a gradient or an asymmetry that the structure's symmetry forbids. Where it makes a site's atoms differ, the largest is given. An NQR line leaves out the hyperfine field of that order, which would split it.", "The remaining notes are on the crystal's structure and ground state.", "r²SCAN can give a metal moments that are too large, or that the real one lacks, and can choose the wrong order.", "r²SCAN's large moments on Mn made several metals' volumes over 5% too large in our tests."], "caution": "Some of these results are doubtful; see the notes after them.", "structure": {"cell": {"a": 8.96, "b": 3.398, "c": 9.34}, "sites": [["Mn", "4c", 0.0544, 0.25, 0.1297], ["Mn", "4c", 0.2172, 0.25, 0.7923], ["Mn", "4c", 0.3708, 0.25, 0.0533], ["P", "4c", 0.3134, 0.25, 0.4841], ["P", "4c", 0.4852, 0.25, 0.8216]], "relaxed_in": "r²SCAN", "starting_structure": "a calculated one from the Alexandria database"}, "values": {"sites": {"Mn1": {"Vzz_1e21_V_per_m2": 1.77, "asymmetry": 0.63, "Vzz_axis": "along b", "isotope": "55Mn", "quadrupole_coupling_size_MHz": 14.1, "highest_NQR_line_MHz": 3.98}, "Mn2": {"Vzz_1e21_V_per_m2": -4.2, "asymmetry": 0.37, "Vzz_axis": "towards a neighbouring P", "isotope": "55Mn", "quadrupole_coupling_size_MHz": 33.5, "highest_NQR_line_MHz": 9.8}, "Mn3": {"Vzz_1e21_V_per_m2": -1.64, "asymmetry": 0.0, "Vzz_axis": "at 50° to its shortest bond (to P)", "isotope": "55Mn", "quadrupole_coupling_size_MHz": 13.1, "highest_NQR_line_MHz": 3.93}, "P1": {"Vzz_1e21_V_per_m2": 1.9, "asymmetry": 0.26}, "P2": {"Vzz_1e21_V_per_m2": -1.68, "asymmetry": 0.76}}}, "ground_state": {"method": "r²SCAN", "program": "dft", "energy_above_hull_meV_per_atom": 5, "magnetic_order": "antiferromagnetic"}, "notes_on_the_results": {"notes": ["By Löwdin's projections, Mn1's d orbitals hold 5.67 electrons, and dxy + dx²−y² − (dxz + dyz)/2 − dz² is +0.10, with z along the axis of Vzz; Mn2's d orbitals hold 5.69 electrons, and dxy + dx²−y² − (dxz + dyz)/2 − dz² is −0.03, with z along the axis of Vzz; Mn3's d orbitals hold 5.68 electrons, and dxy + dx²−y² − (dxz + dyz)/2 − dz² is −0.05, with z along the axis of Vzz. These counts move charge from anions to cations, so they compare only between sites with like neighbours, and to about 0.03 electron. A positive imbalance makes Vzz more positive, but uneven p orbitals, which aren't counted, often outweigh it.", "At P1 and P2, a coarser mesh of k-points may change the gradient by up to a quarter, or by 0.04 × 10²¹ V/m² where it is small.", "The remaining notes are on the crystal's structure and ground state.", "Another structure of this formula, one built by analogy with a form of Mn₃As₂, in space group C2/m, lies 5 meV per atom below the crystal."]}, "run_times": {"this_property": ["r²SCAN single point with electric field gradients, 2 runs (20 atoms, spin-polarised): 2.2 min (320 k-points) and 2.7 min (650 k-points) on 16 vCPUs (Intel Xeon).", "r²SCAN single point (20 atoms, 320 k-points, spin-polarised): 3.2 min on 16 vCPUs (Intel Xeon).", "Together these used 2.2 vCPU-hours."]}}